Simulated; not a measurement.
{"formula": "AgZn2AlS4", "space_group": "I-42m", "property": "point defect", "of": {"defect": "In on Zn's site"}, "method": {"name": "r²SCAN supercell at one k-point, searched from several starting structures in PBEsol, corrected for its size, and set against HSE06's band edges", "program": "VASP 6.6.1, with our DFT code for the band edges and the permittivity, and pydefect 0.10.1 for the correction", "known_error": "Twenty donors' levels were 0.15 eV from measured ones on average, but the seven deeper than 0.1 eV were 0.4 off and the worst 1.4; formation energies were 0.5 eV off for Schottky and Frenkel pairs, nearly all in halides, and a like calculation of neutral oxygen vacancies was 0.8 eV off."}, "notes": ["Charges from +1 to −1 were calculated, in a supercell of 48 atoms whose images lie 10.2 Å apart. There, at one mean-value k-point, away from Γ, VASP relaxed seven defect structures with PBEsol, and then, with r²SCAN, the best at each charge that the defect held. A relaxation stops, often at its first step in the second functional, once it is predicted to gain under 4 meV more in the first or 8 meV in the second, and that gain is counted. One that runs out of steps may have up to 50 meV left. The size correction (after Kumagai and Oba) uses a static permittivity of 8.1 to 8.3 by axis.", "The remaining notes are on the crystal's structure and ground state.", "r²SCAN puts Cu's and Ag's filled d levels too high, so such a compound's gap is typically 0.6 to 1.1 eV too narrow, and can close."], "caution": "Some of these results are doubtful; see the notes after them.", "structure": {"cell": {"a": 5.538, "c": 10.63}, "sites": [["Ag", "2a", 0, 0, 0], ["Zn", "4d", 0, 0.5, 0.25], ["Al", "2b", 0, 0, 0.5], ["S", "8i", 0.2292, 0.2292, 0.3711]], "relaxed_in": "r²SCAN", "starting_structure": "a calculated one from the Alexandria database"}, "values": {"host_band_gap_eV": 3.09, "stable_charges": [1, 0], "further_charges_may_be_stable": true, "transition_levels": [{"charges": "+1/0", "above_valence_band_eV": null, "below_conduction_band_eV": null}], "formation_energy_with_fermi_level_at_valence_band_top_eV": {"+1": -1.3, "0": null, "-1": 4.18}, "formation_energy_with_fermi_level_in_mid_gap_eV": 0.25, "growth_for_these_energies": {"favours_the_defect": "most", "chemical_potentials_from_elements_at_0_K_eV": {"In": -0.69, "Zn": -1.12}, "in_equilibrium_with": ["the phases into which the crystal would decompose, in its place", "elemental Ag", "solid ZnS from the Materials Project", "solid AgIn₅S₈ from the Materials Project", "solid ZnAl₂S₄ from the Materials Project"]}, "unpaired_electrons": {"+1": 0, "0": 1}}, "ground_state": {"method": "r²SCAN", "program": "our DFT code", "energy_above_hull_meV_per_atom": 13, "magnetic_order": "none"}, "notes_on_the_results": {"notes": ["Aligned by the mean electrostatic potential, HSE06's valence-band top lies 0.51 eV below r²SCAN's, and its conduction-band bottom 0.16 eV above r²SCAN's, whose gap is 2.41 eV with the supercell's settings. Unless it is said below, a deep level stays put while those edges move, so its depth changes by that edge's shift.", "It isn't known whether the defect can turn negative.", "At a charge of +1, it has 4 S at 2.48 Å, where Zn had 4 S at 2.35 Å. At a charge of 0 the defect has the localised electron. 40% of its orbital is on one In, with 48% in all on four S nearby. The In's 4 bonds to S, of 2.48 Å, lengthen by 0.16 Å.", "At a charge of −1 it or the atoms near it can rearrange, but the best such structure that was found misses being stable by 0.07 eV where it comes nearest: it has 4 S at 2.76 to 2.89 Å and 1 Ag at 3.26 Å, where Zn had 4 S at 2.35 Å, and lies 0.6 Å off the site, and one S atom has moved 0.8 Å away from the defect's site.", "These energies put the crystal 13 meV per atom above its competing phases of other formulas, which is within the functional's error, so it is taken as level with them, which narrows the chemical potentials' range or fixes them.", "The following capture's numbers are only for information, and aren't settled, since the energy of one of its two charges isn't. At a charge of 0 the defect can capture a hole from the valence-band top, which frees 2.32 eV. The atoms then move, by 2.7 amu^½ Å in mass-weighted distance, and give 0.68 eV to phonons, so the emission peaks at 1.63 eV. Of that relaxation, 0.13 eV is the correction for the cell's size, mostly for the ions' polarisation beyond it. The motion and its forces are only those within the cell. By the forces that set off that motion, the phonons' mean energy is 34 meV, and so the Huang–Rhys factor is 20. That makes the band 0.36 eV wide at half its height in the cold, and 0.47 eV at 300 K. The two states' parabolas cross 0.97 eV up, which is the classical barrier to capture without light. Any error in HSE06's gap passes into these energies.", "At a charge of 0 the electron is loosely trapped. In our tests such ones came out up to 1.1 eV deeper than in HSE06, so that charge's energy and levels aren't settled.", "These numbers aren't settled, and are only for information. With the Fermi level at the valence-band top, the formation energy came out at 1.02 eV at a charge of 0. A localised carrier's energy is from an orbital of the distorted cell without it, and moves with its band edge from r²SCAN to HSE06. Counted from the valence-band top, the runs put the level (+1/0) at 2.32 eV.", "With the Fermi level less than 1.30 eV above the valence-band top its energy is below zero, so it would form until it had pushed the Fermi level back.", "Only the nearest neighbours are listed, so longer bonds may be left out. HSE06 often makes so wide a gap too narrow, by a few tenths of an eV or, in the widest, by over 2 eV, so levels may lie further from one edge or both than is given, and one just inside the true gap may be missed. The edges' error also passes into the formation energies of charged states, and of those with a shallow or localised carrier."]}, "run_times": {"this_property": ["Our DFT code, r²SCAN single point (8 atoms, 75 k-points): 6 s on 4 vCPUs (AMD EPYC).", "Our DFT code, HSE06 single point with band energies (8 atoms, 75 k-points, bands at 3 k-points): 30 s on 16 vCPUs (AMD EPYC).", "Our DFT code, r²SCAN single point with band energies (8 atoms, 147 k-points, bands at 4 k-points): 8 s on 4 vCPUs (AMD EPYC).", "Our DFT code, r²SCAN DFPT Γ-point phonons, permittivity and Born charges with their ground state (8 atoms, 5×5×5 k-mesh, further k-points of its own for the field's response): 22 s on 16 vCPUs (AMD EPYC).", "pydefect, finite-size charge corrections, 11 runs: 2 to 4 s each on 4 vCPUs (AMD EPYC), summing to 33 s.", "Its runs, timed or not, include those on the perfect crystal, and any on an element, but not those behind its hull of competing phases."]}}